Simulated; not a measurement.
{"capacitor": "A film of wurtzite GaN (0001), 8 cation planes thick, at the polar bulk's lattice, between SrO-ended SrVO₃(001) electrodes", "model": "It's a periodic stack at 0 K, which starts as one domain with abrupt, coherent interfaces, though the search may move their outermost anions. One slab of the electrode joins the film's top to the next image's bottom, which shorts the capacitor. The cell's area is 43.8 Å², each plane has 5 of the film's cations, and the electrodes are strained onto it. Unless a change is named, the film starts stoichiometric, in whole bilayers. Polarisation is counted from the flat, layered form's, so it points to the metal-polar face.", "method": "Plane-wave PAW DFT in VASP 6.6.1 at 520 eV, with 4 irreducible k-points, Gaussian smearing of 0.15 eV and no spin. For each face the learned potential PET-MAD proposed structures, from a basin-hopping search of the registry and the outermost atoms' places, at one orientation of the electrode. Where it found several low ones, they were ranked by three DFT steps each, in a film of 6 cation planes whose middle was held as in the bulk. The whole stack's atoms and its third cell vector were then relaxed in r²SCAN+rVV10, with PET-MAD proposing the steps. Every other method is a single point on that structure. A barrier is the distance from the Fermi level to the film's band edge, extrapolated to its outermost cations along the straight line of the electrostatic potential at its middle's atoms, whose slope is the field. In a polar (001) fluorite that line is fitted with a tail from each face, which falls to 31% a plane, so its field is the one that the middle would have without the faces' distortions. r²SCAN+rVV10's edges are those of a crystal that repeats the film's middle, on a Γ-centred mesh and without spin–orbit coupling. Each other method's edges are those, moved by its difference from r²SCAN+rVV10 in the bulk. r²SCAN+rVV10, PBEsol, LDA and RPBE, whose gaps are too small, are each self-consistent in the whole stack. The values with HSE06's edges keep r²SCAN+rVV10's potential and Fermi level in the stack. The polarisation is the Berry phase of the crystal that repeats the middle, and the displacement field adds the electrons' response to the film's field, by PBEsol's optical permittivity. A layer's offset is null where it lacks a fifth or more of the bulk's anions. A contact is a pair within 1.2 times the sum of its covalent radii, and isn't a bond where anions lie between two metals.", "known_errors": "These ideal interfaces miss our marks against measured ones, which are rough, oxidised and full of defects. Our 52 barriers with HSE06's edges are a mean of 0.6 eV (28%) off, counting three that we couldn't calculate as wholly wrong, and their changes between electrodes 0.47 eV (94%), with 71% of signs right. In GaN the Fermi level always came out too near the valence band, by up to 1.2 eV. In our own tests, HSE06 in the whole stack differed from its edges alone by a mean of 0.15 eV, and by up to 0.7 (25%). An electrode twice as thick moved two stacks' barriers by up to 0.07 eV (3%), and Quantum ESPRESSO matched VASP's PBEsol barriers to a mean of 0.01 eV (under 1%). The barriers' changes on switching also miss our mark. Eight are a mean of 0.7 eV (130%) from measured ones, which is worse than guessing no change. SrRuO₃'s screening length on BaTiO₃ is 2.1 and 3.4 times two measured ones. An electrode twice as thick moved two stacks' changes by 0.05 eV (14 and 10%). Faces of nearly the same energy can have very different barriers, and the search can miss a lower one. Between HfO₂, Hf₀.₅Zr₀.₅O₂ and ZrO₂ on one electrode, beyond the usual shift between those films, 30% of the barriers differed by over 0.25 eV (14% of their mean), and the worst by 2.5 eV, which can reverse the change on switching. So such a difference may come from the face that was found, and not from the film or electrode.", "numerical_checks": "The relaxation took 11 DFT points, and left a largest force of 0.022 eV/Å. A single point with spin ended with moments of up to 1.36 µB, on V, and an energy 0.942 eV a cell lower. A finer k-mesh moves PBEsol's barriers by up to 0.006 eV (0.3% of its gap), and the voltage across the film from -2.761 to -2.755 V (by 0%). Spin moves r²SCAN+rVV10's barriers by up to 0.417 eV (18.0% of its gap), and the voltage across the film from -3.000 to -3.430 V (by 14%).", "doubts": ["Some of these results are doubtful; see the notes after them."], "the_film's_bulk": {"lattice": "stress-free", "atoms_in_its_cell": 4, "that_cell's_r²SCAN+rVV10_edges_A": [3.181, 3.181, 5.181], "angles_deg": [90.0, 90.0, 120.0], "gaps_eV": {"r²SCAN+rVV10": 2.32, "PBEsol": 1.91, "LDA": 1.96, "RPBE": 2.01, "TASK": 3.0, "HSE06": 3.25}, "the_polar_phase's_r²SCAN+rVV10_polarisation_across_the_film_uC_per_cm2": 133.9, "its_PBEsol_optical_permittivity": 5.9}, "the_electrodes": {"crystal": "cubic perovskite SrVO₃", "face": "SrO-ended SrVO₃(001)", "r²SCAN+rVV10_bulk_a_b_c_A": [3.82, 3.82, 3.82], "principal_strains_to_fit_the_film_percent": [2.0, -1.8], "atomic_planes": 7, "atoms_in_its_first_plane": {"O": 3, "Sr": 3}}, "on_switching": {"about": "The downward state is the upward one inverted. Each polarity has its own lowest interfaces, so these include any change in their bonding or registry, which a real electrode may not follow. The effective screening length is ε₀ times the barrier's change over the displacement field's, and is negative where that bonding outweighs the imperfect screening.", "either_electrode": {"electron_barrier_with_the_polarisation_pointing_away_less_towards_it_eV": {"r²SCAN+rVV10": 3.0, "PBEsol": 2.76, "LDA": 2.76, "RPBE": 2.79, "the_methods_agree_in_sign": "yes", "PBEsol_on_a_finer_k-mesh": 2.75, "r²SCAN+rVV10_with_spin": 3.43}, "r²SCAN+rVV10_effective_screening_length_A": 0.114}}, "polarised_upwards": {"outcome": "It stays polar, with 94% of the bulk's polarisation across its middle.", "between_the_outermost_cation_planes_A": 18.04, "barriers_at_the_bottom_and_top_eV": {"HSE06's edges on r²SCAN+rVV10's line-up": {"for_electrons": [2.98, -0.02], "for_holes": [0.26, 3.26]}, "r²SCAN+rVV10": {"for_electrons": [2.6, -0.4], "for_holes": [-0.3, 2.7]}, "PBEsol": {"for_electrons": [2.21, -0.55], "for_holes": [-0.31, 2.45]}, "LDA": {"for_electrons": [2.25, -0.51], "for_holes": [-0.3, 2.46]}, "RPBE": {"for_electrons": [2.3, -0.5], "for_holes": [-0.3, 2.5]}, "PBEsol_on_a_finer_k-mesh": {"for_electrons": [2.2, -0.55], "for_holes": [-0.31, 2.45]}, "r²SCAN+rVV10_with_spin": {"for_electrons": [2.62, -0.81], "for_holes": [-0.31, 3.12]}}, "upward_field_in_the_film_MV_per_cm": {"r²SCAN+rVV10": -16.6, "PBEsol": -15.3, "LDA": -15.3, "RPBE": -15.5}, "r²SCAN+rVV10_in_the_middle": {"upward_polarisation_of_its_structure_at_no_field_uC_per_cm2": 125.5, "upward_displacement_field_uC_per_cm2": 116.8, "strain_across_the_film_percent": -0.4}, "r²SCAN+rVV10_cation_planes_from_the_bottom": {"height_A": [0.0, 2.58, 5.16, 7.74, 10.31, 12.89, 15.48, 18.04], "cations'_offset_above_their_layer's_anions_A": [0.64, 0.59, 0.59, 0.59, 0.59, 0.59, 0.59, 0.57], "that_offset_in_the_bulk_A": [0.64, 0.64, 0.64, 0.64, 0.64, 0.64, 0.64, 0.64], "states_at_the_Fermi_level_per_eV_and_cation": [0.085, 0.013, 0.0014, 0.00052, 0.0015, 0.0062, 0.043, 0.31], "cations'_mean_Bader_charge_e": [1.56, 1.62, 1.62, 1.62, 1.62, 1.62, 1.61, 1.47]}, "r²SCAN+rVV10_interfaces": {"bottom": {"outermost_cations_to_the_electrode's_first_plane_A": 2.97, "that_plane's_buckling_A": 0.57, "outermost_non-metals'_heights_beyond_those_cations_A": {"N": [0.58, 0.6, 0.65, 0.69, 0.7]}, "contacts_from_the_film_to_the_electrode": [{"pair": "N–Sr", "per_nm2": 16.0, "shortest_and_mean_A": [2.54, 2.67]}, {"pair": "Ga–Sr", "per_nm2": 18.3, "shortest_and_mean_A": [2.95, 3.32]}], "Bader_charge_of_the_electrode's_nearer_half_e_per_nm2": 3.62, "outermost_non-metals'_mean_Bader_charges_e": {"N": -1.61}, "search": "Of 192 structures relaxed on PET-MAD, no other was distinct and low enough to try in DFT."}, "top": {"outermost_cations_to_the_electrode's_first_plane_A": 2.37, "that_plane's_buckling_A": 0.8, "outermost_non-metals'_heights_beyond_those_cations_A": {"N": [-0.77, -0.74, -0.54, -0.47, -0.31]}, "contacts_from_the_film_to_the_electrode": [{"pair": "Ga–O", "per_nm2": 6.8, "shortest_and_mean_A": [1.89, 1.9]}, {"pair": "Ga–Sr", "per_nm2": 20.5, "shortest_and_mean_A": [2.87, 3.37]}, {"pair": "N–Sr", "per_nm2": 2.3, "shortest_and_mean_A": [3.12, 3.12]}], "Bader_charge_of_the_electrode's_nearer_half_e_per_nm2": -1.58, "outermost_non-metals'_mean_Bader_charges_e": {"N": -1.6}, "search": "PET-MAD relaxed 192 structures, and DFT tried 3. In J/m² over the chosen one they had 0.00, 0.10, 0.06 in r²SCAN+rVV10, roughly, and 0.00, 0.10, 0.27 on PET-MAD."}}, "r²SCAN+rVV10_structure": {"formula": "N40Ga40O30Sr12V9", "cell_A": [[0.0, 5.51, 0.0], [-7.953, 2.755, 0.0], [-0.649, 1.238, 35.15]], "only_these_atoms_are_printed": "those from 0.7 Å inside the outermost cations' planes to 3.7 Å outside", "atoms_x_y_z_A": "O -4.73 2.23 -3.22; O -7.39 4.97 -3.20; O -2.08 4.96 -3.19; Sr -7.33 7.64 -2.77; Sr -2.12 2.16 -2.77; Sr -4.74 4.76 -2.65; N -6.40 3.63 -0.70; N -3.23 3.64 -0.69; N -4.83 6.35 -0.65; N -0.07 3.71 -0.60; N -1.62 0.97 -0.58; Ga -4.82 2.68 -0.07; Ga -6.46 5.47 -0.04; Ga -3.20 5.48 -0.02; Ga -0.07 0.03 0.06; Ga -1.64 2.80 0.07; Ga -3.26 3.67 17.46; N -6.45 5.48 17.50; N -1.64 2.73 17.57; N -0.05 0.02 17.74; Ga -4.80 6.45 18.04; Ga -6.25 3.67 18.21; Ga -1.79 0.87 18.22; Ga -0.03 3.63 18.29; O -5.64 3.62 20.02; O -2.34 6.27 20.03; O -0.08 3.46 20.17; Sr -2.67 3.40 20.64; Sr -0.03 0.66 20.79; Sr -5.48 6.14 20.82"}}, "notes_on_the_results": {"doubts": ["In this stack, the top electrode's plane 1, counted from the film, rearranged, with atoms 0.4 Å (rms) from its crystal's sites.", "In this stack, spin moves r²SCAN+rVV10's barriers by up to 0.417 eV (18.0% of its gap), and the voltage across the film from -3.000 to -3.430 V (by 14%).", "In this stack, in r²SCAN+rVV10 a band edge at a face is past the Fermi level, so carriers have spilled into the film. "]}, "run_times": ["r²SCAN+rVV10 relaxation of the film's bulk crystal in VASP (4 atoms): 376 s on 32 vCPUs (AMD EPYC).", "r²SCAN+rVV10, PBEsol, LDA, RPBE, TASK band edges of the film's bulk crystal in VASP (4 atoms): 32 s on 32 vCPUs (AMD EPYC).", "HSE06 band edges of the film's bulk crystal in VASP (4 atoms): 191 s on 32 vCPUs (AMD EPYC).", "r²SCAN+rVV10 Berry phases and PBEsol optical permittivity of the film's bulk crystal in VASP (4 atoms): 230 s on 32 vCPUs (AMD EPYC).", "r²SCAN+rVV10 relaxation of an electrode's bulk crystal in VASP (5 atoms): 609 s on 16 vCPUs (AMD EPYC).", "search for an interface's structure with the learned potential PET-MAD, 2 runs (91 atoms): 429 to 489 s each on 32 vCPUs (AMD EPYC, Intel Xeon).", "first relaxation of a capacitor with the learned potential PET-MAD, 4 runs (111 to 131 atoms): 18 to 26 s each on 8 vCPUs (AMD EPYC).", "r²SCAN+rVV10 relaxation of a capacitor in VASP, with steps from PET-MAD, 5 runs (111 to 131 atoms): 2,875 to 6,287 s each on 32 vCPUs (AMD EPYC, Intel Xeon).", "r²SCAN+rVV10 single point of a capacitor in VASP, with Bader charges by critic2 (131 atoms): 2,213 s on 32 vCPUs (Intel Xeon).", "PBEsol, LDA, RPBE single points of a capacitor in VASP (131 atoms): 1,076 s on 32 vCPUs (AMD EPYC).", "PBEsol single point of a capacitor in VASP (131 atoms): 2,297 s on 32 vCPUs (AMD EPYC).", "r²SCAN+rVV10 single point of a capacitor with spin in VASP (131 atoms): 4,881 s on 32 vCPUs (AMD EPYC).", "single points of a capacitor in VASP, with no result: 2,318 s on 32 vCPUs (AMD EPYC).", "r²SCAN+rVV10 band edges and Berry phase of a crystal that repeats the film's middle in VASP (4 atoms): 92 s on 32 vCPUs (AMD EPYC)."]}